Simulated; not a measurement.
{"material": "amorphous SiO₂/largely crystalline HfO₂ with an oxide layer of 50% Al and 50% In", "family": "dipole layers between amorphous silica and largely crystalline hafnia", "design": {"dopant": "Al", "codopant": "In", "share": 50}, "added_cations_1e14_per_cm2": {"Al": 3.63, "In": 3.63}, "method": "Learned potentials made this structure. NEP89 quenched the two films, and PET-MAD relaxed them, and then, with every mass set to 25 u, melted the middle of the stack at 5000 K, held it at 3200 K for 4.5 ps, cooled it to 1400 K in 9 ps and then to 100 K, and relaxed it. r²SCAN at 500 eV (PAW, Γ point, dipole correction) then relaxed it for up to 12 steps, towards 0.12 eV/Å. Atoms tagged 0 stayed where the potentials put them, and those tagged 2 moved as one body. The undoped stacks' and crystalline oxides' values were calculated beforehand in the DFT code, with the same PAW files. A threshold shift is the vacuum step of a blank, which is the same stack with a layer of HfO₂, less this stack's.", "check_against_measurements": "This method missed its check: for six elements, differences between mean shifts were 0.32 V off, where 0.25 was allowed and predicting no change gives 0.44. That supports a large change's direction, and not its size. The other quantities are unchecked. Measured with Al alone, in other stacks: +40 mV for each 10¹⁴/cm² (Suarez-Segovia et al., IEEE Electron Device Letters), and +0.12 V for 0.56 nm of its oxide (Zheng et al., IEEE Transactions on Electron Devices, 2022). No measured shift was compared for In.", "limits": "There is no silicon channel, gate metal or fixed charge, and the layer was put at the interface by hand. The potentials have no explicit long-range electrostatics. PET-MAD's energies favour large dipoles more than r²SCAN's do, so it probably exaggerates differences between layers. The slab's free faces can set its gap. The melt's height is fixed by an assumed volume for each oxide, which the added thickness mostly repeats.", "note": "This is one small glass. Its step scatters from glass to glass by 0.6 to 1.2 V, depending on the layer, so only the mean of many is a prediction. A state's shares are as the DFT code divides it among the atoms, and another division would give other shares.", "zero_of_the_shifts": "The blank only adds HfO₂ to HfO₂, which should shift nothing, yet its vacuum step lies 0.26 ± 0.05 V from that of the stack with no layer, for an unknown cause. So the zero of these shifts is unsure by about that much, and those from the blank were mostly more negative than the measured ones.", "threshold_shift_of_all_cells_V": {"mean": 0.037, "standard_error": 0.075, "cells": 128, "mean_from_the_stack_with_no_layer": 0.302}, "r2SCAN": {"vacuum_step_hafnia_less_silica_eV": -1.464, "slab_gap_eV": 3.462, "highest_filled_state_shares": {"Si": 0.0, "O": 0.95, "Hf": 0.04, "Al": 0.01, "In": 0.0}, "lowest_empty_state_shares": {"Si": 0.03, "O": 0.53, "Hf": 0.08, "Al": 0.03, "In": 0.34}, "threshold_shift_V": -0.558, "largest_force_left_eV_per_angstrom": 0.109, "dopants": {"Al": {"effective_coordination_number": 4.06, "oxygen_bond_angstrom": 1.801, "share_of_its_oxygens_on_Si": 0.69, "share_of_its_oxygens_on_Hf": 0.23}, "In": {"effective_coordination_number": 5.23, "oxygen_bond_angstrom": 2.162, "share_of_its_oxygens_on_Si": 0.45, "share_of_its_oxygens_on_Hf": 0.8}}, "Si_O_Si_bridges": 39, "oxygens_on_one_Si": 18, "O_O_bonds": 0}, "structure_from_the_learned_potentials": {"cell_angstrom": [10.5, 10.5, 29.0], "elements": "Si O Si O Si O Si Si O O O Si O Si O O O Si O O O O Si O Si O O O O Si O O O O O O Si Si Si Si Si O O O O O Si O O O O O O O O O Si O O O Si Si O O O Si O Si O O Si Si O O Hf Hf O O Hf O Hf O O O O Hf Hf O Hf O Hf O O Hf O O O O O Hf O Hf O O O O Hf O O O O Hf O O Hf O O Hf Hf O O Hf O Hf Hf O Hf O O O Hf O O O Hf O O O O O O Hf Hf O Al O O O O O O Al In In In In O O O O O O Al Al", "tags": "01010000111111011111110110011001001011101000011110000010000101001101001012122112212112211222111221112121111122121111221112221212122122122212122211111111111111111111", "positions_angstrom": [[3.743, 9.258, 7.509], [6.371, 2.154, 11.049], [0.996, 9.025, 6.667], [3.741, 1.708, 11.002], [5.669, 6.847, 7.675], [3.729, 0.395, 7.722], [1.188, 6.043, 6.348], [9.689, 3.949, 6.116], [7.296, 8.919, 13.155], [1.609, 8.369, 19.27], [8.921, 3.042, 11.353], [8.596, 0.252, 9.169], [2.593, 5.724, 11.397], [3.838, 4.957, 12.004], [6.398, 7.084, 9.1], [1.407, 8.64, 16.494], [1.881, 10.452, 10.396], [8.892, 0.833, 14.251], [0.173, 4.601, 10.22], [9.569, 7.621, 13.013], [3.292, 3.732, 12.937], [2.438, 0.781, 12.994], [3.985, 4.706, 6.469], [8.65, 0.539, 10.745], [2.251, 1.184, 11.388], [5.349, 4.508, 5.543], [6.988, 3.467, 7.377], [1.661, 2.744, 14.701], [9.614, 2.213, 14.665], [10.188, 5.199, 8.782], [9.614, 4.097, 7.744], [3.344, 4.911, 15.249], [8.946, 6.193, 9.066], [3.477, 3.138, 6.708], [1.045, 2.302, 11.332], [4.702, 2.614, 8.789], [3.176, 3.44, 14.513], [7.959, 7.49, 12.768], [4.927, 2.659, 10.411], [4.295, 1.884, 7.405], [7.9, 1.783, 11.495], [2.595, 9.152, 6.36], [4.532, 5.652, 7.72], [8.241, 4.316, 5.411], [0.747, 9.041, 8.278], [4.738, 4.198, 10.874], [10.472, 3.528, 11.44], [8.363, 9.056, 9.081], [0.149, 4.358, 12.865], [8.18, 1.117, 6.373], [0.695, 7.567, 6.001], [9.844, 1.242, 8.382], [0.072, 10.287, 6.179], [0.232, 5.026, 5.53], [1.046, 8.001, 10.625], [2.716, 5.594, 5.944], [6.854, 4.629, 6.226], [5.634, 1.477, 6.592], [7.288, 1.22, 8.784], [7.933, 1.241, 13.014], [9.772, 1.103, 6.731], [6.666, 9.517, 14.534], [5.046, 8.304, 7.172], [3.22, 8.6, 8.902], [7.831, 7.278, 11.173], [7.946, 7.448, 9.557], [6.85, 6.189, 6.735], [1.742, 8.991, 9.605], [0.929, 5.877, 7.959], [10.278, 2.436, 5.932], [2.925, 9.082, 16.198], [7.044, 1.832, 7.288], [3.703, 9.618, 17.564], [3.054, 3.004, 21.576], [5.575, 1.427, 18.298], [1.805, 6.495, 23.163], [5.908, 4.75, 23.586], [1.309, 7.478, 14.048], [2.84, 9.914, 19.521], [0.658, 4.746, 23.589], [1.805, 2.998, 23.162], [4.211, 1.16, 19.816], [8.303, 2.997, 21.577], [6.917, 1.332, 19.77], [6.039, 5.235, 15.997], [9.717, 8.246, 22.058], [7.055, 2.998, 23.163], [1.651, 4.795, 19.692], [2.812, 3.054, 19.402], [0.661, 8.246, 23.583], [4.467, 8.25, 22.058], [5.582, 9.999, 21.773], [6.89, 4.814, 19.592], [5.51, 4.788, 18.068], [1.691, 1.051, 19.39], [0.66, 1.248, 23.586], [8.302, 6.501, 21.576], [6.972, 8.317, 19.764], [9.493, 8.132, 19.859], [5.137, 6.464, 14.782], [3.101, 4.751, 23.535], [8.046, 6.567, 19.516], [0.331, 6.494, 21.773], [2.782, 10.336, 15.162], [4.133, 8.274, 19.939], [9.536, 9.976, 18.071], [8.032, 10.04, 19.468], [9.316, 6.379, 17.876], [0.333, 2.998, 21.772], [3.052, 9.997, 21.575], [10.281, 10.316, 14.09], [9.718, 4.746, 22.06], [1.408, 3.077, 17.93], [9.411, 1.306, 19.923], [0.125, 1.398, 18.116], [9.529, 7.958, 15.876], [8.352, 1.251, 23.534], [1.804, 9.996, 23.16], [10.477, 8.148, 17.928], [4.176, 4.752, 19.88], [4.212, 3.061, 17.952], [9.718, 1.248, 22.059], [5.91, 1.248, 23.588], [7.054, 6.499, 23.162], [8.073, 3.067, 19.463], [3.102, 8.248, 23.533], [2.816, 6.482, 19.412], [3.102, 1.25, 23.528], [6.455, 10.144, 17.94], [8.349, 4.749, 23.531], [4.467, 4.749, 22.059], [9.451, 4.746, 19.901], [8.353, 8.249, 23.535], [8.302, 10.0, 21.577], [0.188, 4.689, 18.177], [5.581, 2.998, 21.774], [3.052, 6.498, 21.576], [5.91, 8.251, 23.585], [4.183, 2.244, 14.873], [0.329, 9.997, 21.773], [3.64, 7.742, 15.562], [4.47, 1.248, 22.057], [7.056, 9.998, 23.164], [5.581, 6.5, 21.771], [1.252, 0.876, 14.778], [5.334, 10.282, 14.13], [6.803, 6.671, 17.84], [0.161, 4.865, 15.816], [9.384, 3.046, 17.915], [6.709, 3.002, 17.862], [7.843, 10.487, 15.182], [10.348, 8.462, 14.4], [5.468, 8.274, 18.199], [0.983, 6.672, 12.131], [1.802, 6.301, 15.69], [7.917, 6.656, 16.022], [1.416, 6.345, 17.752], [4.725, 5.941, 12.959], [7.336, 6.43, 13.871], [0.707, 0.812, 16.411], [4.206, 6.457, 17.966], [6.292, 8.221, 15.504], [3.922, 0.708, 14.091], [0.104, 3.657, 14.546]]}, "structure_after_r2SCAN": {"cell_angstrom": [10.5, 10.5, 29.0], "elements": "Si O Si O Si O Si Si O O O Si O Si O O O Si O O O O Si O Si O O O O Si O O O O O O Si Si Si Si Si O O O O O Si O O O O O O O O O Si O O O Si Si O O O Si O Si O O Si Si O O Hf Hf O O Hf O Hf O O O O Hf Hf O Hf O Hf O O Hf O O O O O Hf O Hf O O O O Hf O O O O Hf O O Hf O O Hf Hf O O Hf O Hf Hf O Hf O O O Hf O O O Hf O O O O O O Hf Hf O Al O O O O O O Al In In In In O O O O O O Al Al", "tags": "01010000111111011111110110011001001011101000011110000010000101001101001012122112212112211222111221112121111122121111221112221212122122122212122211111111111111111111", "positions_angstrom": [[3.743, 9.258, 7.509], [6.424, 2.15, 11.036], [0.996, 9.025, 6.667], [3.809, 1.741, 11.012], [5.669, 6.847, 7.675], [3.729, 0.395, 7.722], [1.188, 6.043, 6.348], [9.689, 3.949, 6.116], [7.531, 8.95, 13.139], [1.791, 8.356, 19.065], [8.976, 3.037, 11.29], [8.599, 0.248, 9.147], [2.728, 5.815, 11.156], [3.929, 5.044, 11.848], [6.398, 7.084, 9.1], [1.578, 8.627, 16.309], [1.944, 10.491, 10.315], [9.034, 0.806, 14.155], [0.215, 4.638, 10.213], [9.688, 7.512, 12.899], [3.269, 3.872, 12.778], [2.484, 0.781, 12.907], [3.985, 4.706, 6.469], [8.677, 0.519, 10.722], [2.304, 1.206, 11.313], [5.349, 4.508, 5.543], [6.988, 3.467, 7.377], [1.839, 2.752, 14.596], [9.826, 2.164, 14.516], [10.188, 5.199, 8.782], [9.614, 4.097, 7.744], [3.532, 4.904, 15.13], [8.946, 6.193, 9.066], [3.477, 3.138, 6.708], [1.095, 2.31, 11.241], [4.702, 2.614, 8.789], [3.323, 3.471, 14.336], [8.078, 7.496, 12.688], [4.996, 2.673, 10.394], [4.295, 1.884, 7.405], [7.953, 1.78, 11.465], [2.595, 9.152, 6.36], [4.532, 5.652, 7.72], [8.241, 4.316, 5.411], [0.747, 9.041, 8.278], [4.875, 4.228, 10.804], [10.52, 3.518, 11.39], [8.36, 9.067, 9.009], [0.246, 4.353, 12.792], [8.18, 1.117, 6.373], [0.695, 7.567, 6.001], [9.844, 1.242, 8.382], [0.072, 10.287, 6.179], [0.232, 5.026, 5.53], [1.047, 8.071, 10.641], [2.716, 5.594, 5.944], [6.854, 4.629, 6.226], [5.634, 1.477, 6.592], [7.288, 1.22, 8.784], [8.012, 1.268, 12.986], [9.772, 1.103, 6.731], [6.822, 9.531, 14.486], [5.046, 8.304, 7.172], [3.22, 8.6, 8.902], [7.848, 7.345, 11.114], [7.953, 7.469, 9.508], [6.85, 6.189, 6.735], [1.754, 9.01, 9.591], [0.929, 5.877, 7.959], [10.278, 2.436, 5.932], [3.09, 9.081, 16.008], [7.044, 1.832, 7.288], [3.888, 9.598, 17.364], [3.231, 2.972, 21.358], [5.758, 1.394, 18.112], [1.982, 6.464, 22.944], [6.085, 4.718, 23.368], [1.453, 7.451, 13.874], [3.027, 9.88, 19.315], [0.836, 4.714, 23.371], [1.983, 2.966, 22.944], [4.392, 1.135, 19.618], [8.48, 2.965, 21.358], [7.096, 1.306, 19.574], [6.218, 5.182, 15.81], [9.894, 8.214, 21.84], [7.232, 2.966, 22.945], [1.842, 4.763, 19.485], [2.991, 3.013, 19.184], [0.838, 8.214, 23.364], [4.645, 8.218, 21.84], [5.759, 9.968, 21.555], [7.069, 4.773, 19.396], [5.688, 4.738, 17.871], [1.879, 1.015, 19.166], [0.838, 1.216, 23.367], [8.479, 6.469, 21.358], [7.155, 8.291, 19.53], [9.675, 8.097, 19.651], [5.296, 6.446, 14.643], [3.278, 4.719, 23.316], [8.214, 6.531, 19.316], [0.508, 6.462, 21.555], [2.961, 10.364, 15.017], [4.327, 8.239, 19.714], [9.709, 9.953, 17.874], [8.202, 10.016, 19.258], [9.486, 6.35, 17.68], [0.51, 2.966, 21.554], [3.229, 9.965, 21.356], [10.386, 10.267, 13.925], [9.895, 4.714, 21.841], [1.587, 3.047, 17.725], [9.591, 1.282, 19.707], [0.304, 1.372, 17.912], [9.674, 7.936, 15.704], [8.529, 1.22, 23.316], [1.981, 9.964, 22.941], [10.643, 8.131, 17.738], [4.36, 4.722, 19.653], [4.386, 3.015, 17.736], [9.895, 1.217, 21.84], [6.087, 1.216, 23.37], [7.231, 6.467, 22.943], [8.256, 3.037, 19.247], [3.28, 8.216, 23.315], [3.004, 6.455, 19.192], [3.279, 1.218, 23.309], [6.63, 10.128, 17.736], [8.526, 4.717, 23.313], [4.645, 4.717, 21.841], [9.633, 4.71, 19.692], [8.53, 8.217, 23.316], [8.479, 9.968, 21.359], [0.374, 4.659, 17.984], [5.759, 2.967, 21.556], [3.23, 6.467, 21.358], [6.088, 8.219, 23.367], [4.388, 2.29, 14.554], [0.506, 9.965, 21.554], [3.799, 7.751, 15.357], [4.647, 1.216, 21.839], [7.233, 9.966, 22.945], [5.758, 6.468, 21.553], [1.4, 0.865, 14.577], [5.486, 10.262, 14.011], [6.964, 6.604, 17.661], [0.322, 4.869, 15.681], [9.564, 3.018, 17.695], [6.892, 2.967, 17.656], [7.985, 10.517, 15.136], [10.493, 8.425, 14.229], [5.655, 8.241, 17.94], [1.065, 6.584, 11.992], [1.98, 6.307, 15.516], [8.094, 6.593, 15.863], [1.589, 6.333, 17.569], [4.811, 6.015, 12.815], [7.412, 6.433, 13.749], [0.858, 0.779, 16.205], [4.371, 6.422, 17.729], [6.443, 8.226, 15.438], [4.08, 0.706, 13.916], [0.275, 3.631, 14.456]]}, "run_times": ["melt and quench of 2 cells with the learned potential PET-MAD, 64 runs (164 atoms): 1,983 to 5,738 s each on 4 vCPUs (AMD EPYC, Intel Xeon).", "r²SCAN relaxation, 128 runs (164 atoms): 97 to 1,461 s each on 16 vCPUs (AMD EPYC, Intel Xeon).", "HSE06 single point, 4 runs (164 atoms): 412 to 609 s each on 16 vCPUs (AMD EPYC)."]}